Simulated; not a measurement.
{"material": "amorphous AlHoO₃ on monolayer MoSe₂", "family": "amorphous insulators on monolayer channels", "design": {"channel": "MoSe2", "host": "Al", "guest": "Ho", "share": 0.5, "nitrogen": 0}, "what": "one periodic stack of amorphous AlHoO₃ and monolayer MoSe₂, with two interfaces", "formula": "Al26Ho26Mo12H8O82Se24", "method": "A stack is periodic, with one perfect trigonal prismatic sheet of 12 formula units between the two faces of a film of the insulator. The film was melted and quenched alone by the learned potential PET-MAD, with every mass set to 25 u, and four hydrogens on each face, which extra anions balance (two H₂O in an oxide). Restraints kept it within 21 Å, the anions apart, and each hydrogen on an anion near its face. That potential, with D3's dispersion, laid the sheet on the film and set the stack's height. Then r²SCAN+rVV10 relaxed its atoms for up to about eight steps at Γ, and r²SCAN at one other k-point lined up the sheet and the film's middle by the potentials at their atoms. The insulator's edges are medians over 6 cells of the glass alone, which PET-MAD quenched and r²SCAN relaxed. They are from PBE0 with 1/ε∞ of exact exchange, in one snapshot of PET-MAD's zero-point and 300 K vibrations. The sheet is cut from the 2H crystal, as r²SCAN+rVV10 relaxes that. Its edges are the free sheet's in HSE06, each moved as spin–orbit coupling moves r²SCAN's. The code is our DFT code, but for the crystal, the spin–orbit shifts and the glass's ε∞, which are VASP's.", "check_against_measurements": {"summary": "This method failed its check, against 20 barriers for holes by photoemission on MoS₂ and WS₂ of one or more layers. A change of insulator was 1.31 eV off (root mean square), where 0.5 was allowed and predicting no change gives 1.28. The values were 1.0 eV off, and the worst, one each of TiO₂ and ZnO, 2.5 eV. Three changes of channel on silica were 0.95 eV off, against 0.57. Six conduction edges by internal photoemission were from 0.4 eV too low to 1.4 eV too high. These figures are from before hydrogen was tethered to the anions in the melt. The channel's gap, which the barrier for electrons subtracts, is unchecked, as are the density, the permittivity and the bonds.", "properties": {}}, "known_limit": "Where our DFT code holds a lanthanide's 4f shell in the core, it uses pslibrary's PAW files with an added f projector. That projector was set by agreement with VASP, so a repeat in VASP isn't wholly independent.", "caveats": ["The barriers rest on the dipoles of the film's faces, which the potential and the assumed amount of hydrogen set, and the standard errors leave that out. The potential feels no long-range field, and nothing keeps a film unpolarised. So a stack's barriers are for the film's middle, between faces whose own can differ by 2 eV. An insulator that is grown on a sheet may meet it quite differently, and its screening of the sheet's gap isn't included.", "A stack has a gap if r²SCAN gives it over 0.3 eV at its one k-point. The others are averaged in, and the mean is unsound if they are the majority.", "The learned potential treated Ho as Y. DFT has Ho with its 4f shell in the core, so the edges leave out any 4f levels.", "By our own rule, a cell is partly crystallised if its cations' strongest Bragg peak is over half a perfect crystal's. Glassy ones have 0.15 to 0.4 of it, and some lie between.", "The hybrid's gaps of these glasses can miss those of real films by about 2 eV either way. Silica's is 9.9 eV against a measured 8.9 (Afanas'ev and Stesmans, 2000).", "The quick quench leaves defects in some films, such as molecules of water, or silicon with under four anions."], "this_stack": {"electron_barrier_ev": 2.526, "hole_barrier_ev": 2.045, "r2scan_gap_at_one_k_point_ev": 1.907}, "mean_of_all_stacks": {"electron_barrier_ev": 2.494, "hole_barrier_ev": 2.077, "percent_with_a_gap": 100.0}, "partly_crystallised": false, "strongest_bragg_peak_of_the_cations": 0.217, "closest_pair_across_without_hydrogen": {"atoms": "Se–O", "angstrom": 2.84}, "hydrogens_on_no_anion": 0, "oxygens_with_two_or_more_hydrogens": 0, "quench_ps": 14.7, "structure_from_learned_potential": {"lattice_angstrom": [[11.46, 0.0, 0.0], [-5.73, 9.924, 0.0], [0.0, 0.0, 24.586]], "sites_fractional": [["Mo", 0.1726, 0.6953, 0.0754], ["Se", 0.8374, 0.3636, 0.0095], ["Se", 0.8397, 0.3602, 0.1436], ["Mo", 0.339, 0.0275, 0.0752], ["Se", 0.0029, 0.6913, 0.0095], ["Se", 0.0072, 0.6947, 0.1442], ["Mo", 0.1706, 0.1934, 0.0736], ["Se", 0.8394, 0.8576, 0.0097], ["Se", 0.8395, 0.8618, 0.1431], ["Mo", 0.3389, 0.5283, 0.0746], ["Se", 0.003, 0.1935, 0.0064], ["Se", 0.0056, 0.196, 0.1404], ["Mo", 0.5046, 0.8601, 0.0754], ["Se", 0.172, 0.5288, 0.0073], ["Se", 0.1715, 0.5277, 0.1417], ["Mo", 0.5067, 0.3612, 0.0756], ["Se", 0.17, 0.0249, 0.0075], ["Se", 0.1735, 0.0304, 0.1423], ["Mo", 0.6706, 0.6933, 0.0769], ["Se", 0.3401, 0.3614, 0.0072], ["Se", 0.3376, 0.3584, 0.1405], ["Mo", 0.8384, 0.027, 0.0747], ["Se", 0.5072, 0.6948, 0.0079], ["Se", 0.5027, 0.6931, 0.1431], ["Mo", 0.6722, 0.1943, 0.0761], ["Se", 0.3391, 0.8615, 0.0075], ["Se", 0.3388, 0.8621, 0.1429], ["Mo", 0.8379, 0.5282, 0.0773], ["Se", 0.5068, 0.1951, 0.0089], ["Se", 0.5048, 0.1933, 0.1431], ["Mo", 0.0063, 0.8595, 0.0766], ["Se", 0.6729, 0.5293, 0.0095], ["Se", 0.6698, 0.5267, 0.1445], ["Mo", 0.0051, 0.3618, 0.0743], ["Se", 0.6711, 0.0278, 0.0085], ["Se", 0.6721, 0.0266, 0.1424], ["O", 0.9031, 0.0947, 0.4678], ["Ho", 0.4257, 0.9506, 0.8533], ["O", 0.1968, 0.0955, 0.4581], ["O", 0.5095, 0.8809, 0.5389], ["Ho", 0.2893, 0.3033, 0.4257], ["Ho", 0.1492, 0.6734, 0.4081], ["O", 0.7929, 0.6236, 0.749], ["O", 0.6632, 0.3531, 0.4921], ["O", 0.5151, 0.7005, 0.3286], ["O", 0.7295, 0.3985, 0.6025], ["O", 0.8333, 0.1763, 0.3849], ["O", 0.2215, 0.8257, 0.8221], ["Ho", 0.0857, 0.2864, 0.572], ["O", 0.1067, 0.6896, 0.6934], ["O", 0.6328, 0.0012, 0.8377], ["O", 0.5555, 0.6725, 0.7642], ["O", 0.4477, 0.2038, 0.5872], ["O", 0.9075, 0.4587, 0.4131], ["Al", 0.6301, 0.5908, 0.7182], ["Ho", 0.2179, 0.625, 0.7923], ["O", 0.2139, 0.4874, 0.4054], ["O", 0.9187, 0.591, 0.5256], ["O", 0.1858, 0.3477, 0.4904], ["Al", 0.0805, 0.8774, 0.3489], ["Ho", 0.8474, 0.6066, 0.8428], ["Ho", 0.2249, 0.1969, 0.2739], ["Al", 0.7225, 0.547, 0.61], ["Al", 0.6009, 0.875, 0.3172], ["O", 0.5238, 0.19, 0.8792], ["Al", 0.837, 0.8229, 0.7507], ["O", 0.5164, 0.9618, 0.314], ["Ho", 0.5776, 0.8296, 0.6926], ["O", 0.2833, 0.4768, 0.8085], ["Ho", 0.3885, 0.0396, 0.321], ["Al", 0.8682, 0.4004, 0.7704], ["O", 0.5745, 0.5932, 0.8612], ["O", 0.2038, 0.7957, 0.5655], ["O", 0.7053, 0.8482, 0.4755], ["Al", 0.4632, 0.9058, 0.4739], ["O", 0.4554, 0.5689, 0.4619], ["O", 0.9751, 0.9313, 0.3785], ["O", 0.9393, 0.1394, 0.8369], ["Al", 0.7541, 0.5346, 0.4958], ["Ho", 0.5583, 0.7014, 0.5396], ["Ho", 0.3166, 0.5306, 0.3279], ["O", 0.383, 0.9988, 0.4907], ["O", 0.3962, 0.3383, 0.8412], ["Ho", 0.5032, 0.2713, 0.7895], ["O", 0.1537, 0.4886, 0.7141], ["Ho", 0.412, 0.9869, 0.5842], ["O", 0.0097, 0.0934, 0.2523], ["Al", 0.787, 0.0922, 0.876], ["Al", 0.7502, 0.0125, 0.4283], ["Al", 0.6113, 0.2758, 0.5581], ["O", 0.358, 0.748, 0.4443], ["O", 0.9893, 0.6977, 0.3539], ["O", 0.0489, 0.1961, 0.7367], ["Al", 0.2566, 0.675, 0.5785], ["O", 0.1764, 0.9836, 0.2946], ["O", 0.1384, 0.0447, 0.8336], ["O", 0.009, 0.7776, 0.8903], ["Ho", 0.9657, 0.9465, 0.8838], ["O", 0.8771, 0.6738, 0.635], ["O", 0.6026, 0.0292, 0.6816], ["O", 0.6231, 0.0425, 0.4517], ["O", 0.3273, 0.9638, 0.6773], ["O", 0.9922, 0.5379, 0.8067], ["O", 0.2377, 0.9107, 0.3849], ["Ho", 0.9736, 0.9478, 0.4703], ["O", 0.6803, 0.5886, 0.5455], ["O", 0.924, 0.3167, 0.5254], ["Al", 0.8882, 0.127, 0.7672], ["O", 0.7775, 0.9452, 0.9048], ["O", 0.2088, 0.6475, 0.3222], ["O", 0.0959, 0.8193, 0.4678], ["Ho", 0.6138, 0.6771, 0.4047], ["O", 0.6875, 0.8553, 0.6019], ["Al", 0.8451, 0.5562, 0.3803], ["Al", 0.709, 0.3148, 0.8825], ["O", 0.4543, 0.4397, 0.3645], ["Ho", 0.4077, 0.2983, 0.6648], ["O", 0.3664, 0.7639, 0.6327], ["O", 0.4302, 0.0521, 0.7796], ["O", 0.1506, 0.2329, 0.3527], ["O", 0.7025, 0.4248, 0.3481], ["Al", 0.111, 0.326, 0.69], ["O", 0.3344, 0.5979, 0.5459], ["Ho", 0.007, 0.3294, 0.4398], ["O", 0.749, 0.4702, 0.9076], ["Al", 0.0508, 0.7653, 0.5358], ["O", 0.8342, 0.8053, 0.8229], ["O", 0.5015, 0.4397, 0.7477], ["O", 0.6464, 0.1457, 0.5768], ["O", 0.4336, 0.2424, 0.2848], ["O", 0.124, 0.5552, 0.487], ["O", 0.7306, 0.7618, 0.6904], ["O", 0.3804, 0.7861, 0.7398], ["O", 0.7657, 0.6093, 0.4311], ["O", 0.8865, 0.473, 0.7015], ["O", 0.9924, 0.8541, 0.7188], ["O", 0.7868, 0.2288, 0.9036], ["Al", 0.0437, 0.5065, 0.6689], ["O", 0.7166, 0.9063, 0.3724], ["Al", 0.9922, 0.4895, 0.5354], ["Al", 0.9338, 0.6661, 0.7008], ["O", 0.4093, 0.7432, 0.8624], ["O", 0.4854, 0.2025, 0.3851], ["Ho", 0.6372, 0.8107, 0.8386], ["O", 0.7858, 0.9536, 0.7523], ["O", 0.2949, 0.182, 0.7413], ["O", 0.938, 0.0805, 0.5852], ["O", 0.7257, 0.3658, 0.8108], ["O", 0.9767, 0.3202, 0.6483], ["Ho", 0.7445, 0.0348, 0.546], ["O", 0.9788, 0.8639, 0.5509], ["Al", 0.5263, 0.3445, 0.3403], ["Ho", 0.6881, 0.2561, 0.4136], ["O", 0.5592, 0.2355, 0.7004], ["O", 0.0904, 0.5405, 0.5973], ["Ho", 0.1946, 0.9651, 0.7647], ["Al", 0.2465, 0.975, 0.4522], ["Al", 0.4838, 0.0602, 0.7128], ["Ho", 0.7507, 0.2528, 0.6613], ["O", 0.8324, 0.2396, 0.7492], ["Ho", 0.8881, 0.8851, 0.6254], ["Ho", 0.9225, 0.0665, 0.3339], ["O", 0.5835, 0.5119, 0.6515], ["O", 0.2561, 0.4055, 0.2548], ["Al", 0.4494, 0.5032, 0.8067], ["Al", 0.2908, 0.559, 0.4741], ["O", 0.2227, 0.3177, 0.6428], ["Ho", 0.1907, 0.246, 0.8079], ["O", 0.74, 0.9425, 0.271], ["Al", 0.2837, 0.7922, 0.6862], ["H", 0.7323, 0.9721, 0.2353], ["H", 0.9565, 0.0174, 0.2291], ["H", 0.2784, 0.4468, 0.2194], ["H", 0.1588, 0.66, 0.2937], ["H", 0.3788, 0.6802, 0.8922], ["H", 0.4706, 0.226, 0.8949], ["H", 0.5569, 0.5324, 0.8912], ["H", 0.0942, 0.7986, 0.8716]]}, "structure_after_r2scan": {"lattice_angstrom": [[11.46, 0.0, 0.0], [-5.73, 9.924, 0.0], [0.0, 0.0, 24.586]], "sites_fractional": [["Mo", 0.2489, 0.7529, 0.0735], ["Se", 0.913, 0.4194, 0.005], ["Se", 0.9161, 0.4201, 0.141], ["Mo", 0.416, 0.0867, 0.0738], ["Se", 0.083, 0.7523, 0.0061], ["Se", 0.0826, 0.752, 0.1416], ["Mo", 0.249, 0.253, 0.0726], ["Se", 0.9173, 0.9187, 0.0069], ["Se", 0.9162, 0.9191, 0.141], ["Mo", 0.4151, 0.5849, 0.0733], ["Se", 0.0809, 0.2519, 0.0047], ["Se", 0.0828, 0.2548, 0.1397], ["Mo", 0.5818, 0.9183, 0.0739], ["Se", 0.2491, 0.5865, 0.0054], ["Se", 0.2478, 0.5849, 0.1404], ["Mo", 0.5832, 0.4203, 0.0733], ["Se", 0.2492, 0.0853, 0.0056], ["Se", 0.2496, 0.0878, 0.1414], ["Mo", 0.7479, 0.752, 0.0741], ["Se", 0.4165, 0.4194, 0.005], ["Se", 0.4157, 0.4185, 0.1407], ["Mo", 0.9158, 0.0861, 0.0735], ["Se", 0.5816, 0.7518, 0.006], ["Se", 0.5803, 0.7507, 0.1415], ["Mo", 0.7493, 0.2528, 0.074], ["Se", 0.4161, 0.92, 0.0055], ["Se", 0.4152, 0.9196, 0.1414], ["Mo", 0.9153, 0.5865, 0.0734], ["Se", 0.5835, 0.2534, 0.0067], ["Se", 0.5826, 0.2536, 0.1414], ["Mo", 0.0841, 0.9189, 0.0741], ["Se", 0.7492, 0.5875, 0.0057], ["Se", 0.7485, 0.5857, 0.1415], ["Mo", 0.0808, 0.4195, 0.0722], ["Se", 0.7483, 0.0855, 0.0073], ["Se", 0.7492, 0.0854, 0.1416], ["O", 0.8871, 0.0869, 0.467], ["Ho", 0.4016, 0.9289, 0.8487], ["O", 0.1798, 0.0801, 0.4609], ["O", 0.4939, 0.8669, 0.5392], ["Ho", 0.2678, 0.286, 0.4316], ["Ho", 0.1325, 0.6611, 0.4078], ["O", 0.7687, 0.6039, 0.7491], ["O", 0.6455, 0.3411, 0.4932], ["O", 0.5195, 0.6866, 0.3341], ["O", 0.7077, 0.3818, 0.6034], ["O", 0.817, 0.1741, 0.3845], ["O", 0.1968, 0.8067, 0.8202], ["Ho", 0.0616, 0.2684, 0.5713], ["O", 0.0846, 0.6742, 0.6929], ["O", 0.6063, 0.971, 0.833], ["O", 0.5339, 0.6561, 0.7663], ["O", 0.4282, 0.1862, 0.5881], ["O", 0.8935, 0.4499, 0.4135], ["Al", 0.605, 0.5716, 0.7187], ["Ho", 0.193, 0.6058, 0.791], ["O", 0.2026, 0.4819, 0.4063], ["O", 0.9021, 0.5764, 0.5271], ["O", 0.1666, 0.334, 0.492], ["Al", 0.0615, 0.8671, 0.3548], ["Ho", 0.8149, 0.5855, 0.8412], ["Ho", 0.2248, 0.2046, 0.2929], ["Al", 0.6993, 0.5293, 0.6115], ["Al", 0.5898, 0.8596, 0.3186], ["O", 0.4946, 0.164, 0.8779], ["Al", 0.8118, 0.8088, 0.7486], ["O", 0.4892, 0.9282, 0.3101], ["Ho", 0.559, 0.8178, 0.6938], ["O", 0.2593, 0.4584, 0.8082], ["Ho", 0.3703, 0.0168, 0.3219], ["Al", 0.8421, 0.3847, 0.7695], ["O", 0.5555, 0.5667, 0.8615], ["O", 0.1878, 0.7827, 0.5663], ["O", 0.695, 0.8354, 0.4822], ["Al", 0.4485, 0.8966, 0.4749], ["O", 0.4467, 0.5645, 0.4586], ["O", 0.9487, 0.9117, 0.3847], ["O", 0.9101, 0.1114, 0.8339], ["Al", 0.7383, 0.5227, 0.4981], ["Ho", 0.5421, 0.6886, 0.5428], ["Ho", 0.3164, 0.5296, 0.3322], ["O", 0.3662, 0.986, 0.4934], ["O", 0.3714, 0.317, 0.8409], ["Ho", 0.4774, 0.2513, 0.7881], ["O", 0.1352, 0.4777, 0.7123], ["Ho", 0.3972, 0.9712, 0.5857], ["O", 0.0167, 0.1196, 0.2601], ["Al", 0.758, 0.0678, 0.872], ["Al", 0.7406, 0.0235, 0.4269], ["Al", 0.5916, 0.2593, 0.5585], ["O", 0.3437, 0.7409, 0.4437], ["O", 0.9736, 0.6874, 0.3554], ["O", 0.0329, 0.1902, 0.7365], ["Al", 0.2396, 0.6609, 0.578], ["O", 0.1581, 0.9843, 0.3038], ["O", 0.1124, 0.0242, 0.8306], ["O", 0.9747, 0.7568, 0.8876], ["Ho", 0.9371, 0.9282, 0.8791], ["O", 0.8533, 0.6577, 0.6357], ["O", 0.5785, 0.0138, 0.6797], ["O", 0.6097, 0.0372, 0.4551], ["O", 0.3046, 0.9458, 0.6761], ["O", 0.9655, 0.5231, 0.8057], ["O", 0.2214, 0.895, 0.3877], ["Ho", 0.957, 0.9418, 0.476], ["O", 0.6604, 0.574, 0.547], ["O", 0.9095, 0.3048, 0.523], ["Al", 0.869, 0.1139, 0.7637], ["O", 0.7507, 0.9253, 0.905], ["O", 0.198, 0.634, 0.3238], ["O", 0.0763, 0.8051, 0.4694], ["Ho", 0.6244, 0.6928, 0.4126], ["O", 0.6683, 0.8433, 0.6037], ["Al", 0.8292, 0.5472, 0.3822], ["Al", 0.679, 0.2932, 0.881], ["O", 0.3912, 0.3736, 0.3551], ["Ho", 0.385, 0.2808, 0.6641], ["O", 0.3485, 0.7477, 0.6332], ["O", 0.4046, 0.0341, 0.7777], ["O", 0.1108, 0.2149, 0.3685], ["O", 0.68, 0.4164, 0.3524], ["Al", 0.0944, 0.3158, 0.6885], ["O", 0.3215, 0.5889, 0.5443], ["Ho", 0.9984, 0.3201, 0.4378], ["O", 0.7169, 0.4478, 0.9066], ["Al", 0.0332, 0.751, 0.5372], ["O", 0.8021, 0.7897, 0.8205], ["O", 0.4752, 0.4206, 0.7477], ["O", 0.6297, 0.1311, 0.5769], ["O", 0.421, 0.2128, 0.283], ["O", 0.1112, 0.5476, 0.4864], ["O", 0.7022, 0.7387, 0.69], ["O", 0.3579, 0.7698, 0.7408], ["O", 0.7535, 0.6011, 0.4343], ["O", 0.8641, 0.4566, 0.7004], ["O", 0.9684, 0.8364, 0.7189], ["O", 0.7584, 0.2063, 0.8984], ["Al", 0.0215, 0.4917, 0.6676], ["O", 0.7005, 0.9045, 0.3765], ["Al", 0.9782, 0.4766, 0.5338], ["Al", 0.911, 0.6496, 0.7012], ["O", 0.3813, 0.7219, 0.8636], ["O", 0.4769, 0.1782, 0.3835], ["Ho", 0.6036, 0.7795, 0.8435], ["O", 0.7754, 0.9469, 0.7405], ["O", 0.272, 0.1641, 0.7405], ["O", 0.9204, 0.0605, 0.5811], ["O", 0.6982, 0.3489, 0.8096], ["O", 0.9557, 0.3044, 0.6475], ["Ho", 0.7243, 0.0168, 0.5454], ["O", 0.9604, 0.8479, 0.5536], ["Al", 0.5065, 0.3165, 0.3391], ["Ho", 0.6775, 0.2525, 0.416], ["O", 0.5369, 0.2204, 0.7003], ["O", 0.0739, 0.5256, 0.5966], ["Ho", 0.1714, 0.9456, 0.7632], ["Al", 0.2281, 0.9582, 0.4551], ["Al", 0.4606, 0.0448, 0.7112], ["Ho", 0.7281, 0.2368, 0.6607], ["O", 0.8092, 0.2247, 0.7486], ["Ho", 0.8655, 0.8679, 0.6264], ["Ho", 0.9105, 0.0556, 0.3382], ["O", 0.5581, 0.4909, 0.6519], ["O", 0.2592, 0.4019, 0.2597], ["Al", 0.4249, 0.483, 0.807], ["Al", 0.2828, 0.5591, 0.4723], ["O", 0.2025, 0.3023, 0.6412], ["Ho", 0.1696, 0.2261, 0.8057], ["O", 0.7348, 0.9318, 0.275], ["Al", 0.2626, 0.7746, 0.6861], ["H", 0.7306, 0.9596, 0.2385], ["H", 0.9796, 0.0527, 0.2319], ["H", 0.217, 0.4101, 0.2273], ["H", 0.1644, 0.66, 0.2931], ["H", 0.3406, 0.6608, 0.8937], ["H", 0.4382, 0.1983, 0.8921], ["H", 0.538, 0.5012, 0.8897], ["H", 0.0614, 0.7755, 0.8713]]}, "definitions": "The barrier for holes is the channel's valence edge less the insulator's, and that for electrons is the insulator's conduction edge less the channel's. By our own rule, the glass's valence edge passes over one filled level for every 20 anions, which in oxides usually puts it 0.2 to 0.7 eV under the highest, and with nitrogen can put it further. Its conduction edge passes over up to as many empty levels that are spread over fewer than ten atoms.", "run_times": ["r²SCAN and HSE06 on the channel in our DFT code, 2 runs (3 to 12 atoms): 10 to 58 s each on 16 vCPUs (AMD EPYC).", "melt, quench and vibrations of the glass with PET-MAD, 6 runs (110 atoms): 1,949 to 2,790 s each on 4 vCPUs (AMD EPYC).", "r²SCAN relaxation of the glass in our DFT code, 6 runs (110 atoms): 90 to 721 s each on 16 vCPUs (AMD EPYC, Intel Xeon).", "levels of the glass in our DFT code, once with HSE06 and twice with dielectric-dependent PBE0, 6 runs (110 atoms): 188 to 344 s each on 16 vCPUs (AMD EPYC).", "melt and quench of the film with PET-MAD, 16 runs (142 atoms): 1,710 to 2,737 s each on 4 vCPUs (AMD EPYC).", "relaxation of the sheet on the film with PET-MAD and D3, 16 runs (178 atoms): 414 to 959 s each on 4 vCPUs (AMD EPYC).", "r²SCAN+rVV10 relaxation of the stack in our DFT code, 16 runs (178 atoms): 90 to 227 s each on 16 vCPUs (AMD EPYC, Intel Xeon)."]}